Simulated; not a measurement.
{"formula": "BiAlSe2", "space_group": "C2/c", "property": "electric field gradients and quadrupole couplings", "method": {"name": "r²SCAN+rVV10", "program": "dft", "known_error": "In our tests on 74 crystals, 83 quadrupole couplings of various elements lay typically 10% from the measured ones, and within 25% four times in five, though small ones can be far off."}, "notes": ["The gradients are for atoms at rest. Vzz is the tensor's principal value of largest size. A coupling is the size of eQVzz/h, for the isotope's tabulated quadrupole moment Q (Stone, IAEA, INDC(NDS)-0833, 2021, and for Bi arXiv:2503.19488). The gradients are calculated with harder PAW data than usual, which can change the gradients at elements other than Bi by about a tenth.", "Spin–orbit coupling is left out, which can move the gradients at and beside Bi. In our tests it moved some heavy elements' by next to nothing, and Bi's in Bi₂Se₃ by over half."], "caution": "Some of these results are doubtful; see the notes after them.", "structure": {"cell": {"a": 17.278, "b": 3.649, "c": 6.361, "beta": 97.2}, "sites": [["Bi", "4e", 0, 0.1867, 0.25], ["Al", "4c", 0.25, 0.25, 0], ["Se", "8f", 0.1686, 0.2435, 0.3051]], "relaxed_in": "r²SCAN+rVV10", "starting_structure": "a calculated one from the Alexandria database"}, "values": {"sites": {"Bi": {"Vzz_1e21_V_per_m2": 62.3, "asymmetry": 0.02, "Vzz_axis": "towards a neighbouring Se", "isotope": "209Bi", "quadrupole_coupling_size_MHz": 636, "highest_NQR_line_MHz": 106}, "Al": {"Vzz_1e21_V_per_m2": -0.46, "asymmetry": 0.74, "isotope": "27Al", "quadrupole_coupling_size_MHz": 1.63, "highest_NQR_line_MHz": 0.45}, "Se": {"Vzz_1e21_V_per_m2": 9.46, "asymmetry": 0.06}}}, "ground_state": {"method": "r²SCAN+rVV10", "program": "dft", "energy_above_hull_meV_per_atom": 65, "magnetic_order": "none"}, "notes_on_the_results": {"notes": ["By Löwdin's projections, Bi's p orbital along the axis of Vzz holds 0.72 electrons, and the two across it 1.04 each on average. These counts move charge from anions to cations, so they compare only between sites with like neighbours, and to about 0.03 electron. In our tests such counts followed large changes of a gradient, but not always those of about 10%.", "At Al and Se, a coarser mesh of k-points may change the gradient by up to a quarter, or by 0.04 × 10²¹ V/m² where it is small."]}, "run_times": {"this_property": ["r²SCAN+rVV10 single point with electric field gradients, 2 runs (8 atoms, 800 eV cutoff): 43 s (972 k-points) and 80 s (2,112 k-points) on 16 vCPUs.", "r²SCAN+rVV10 single point (8 atoms, 480 k-points): 15 s on 16 vCPUs (AMD EPYC).", "Together these used 37 vCPU-minutes."]}}